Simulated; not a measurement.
{"material": "CrSi on 4H-SiC(0001)", "family": "contacts to silicon carbide", "design": {"semiconductor": "4H-SiC", "face": "(0001)", "contact": "CrSi"}, "method": "Our DFT code. The contact is strained by up to 7% to fit the semiconductor's face, in up to eight orientations. For each, the learned potential PET-MAD searches where the two crystals end and how their outer atoms lie. Cells are ranked by its interface energy plus its energy for straining 1 nm of the contact. The lowest four, of those within 0.4 J/m² of the lowest, are relaxed in r²SCAN with PAW at 480 eV. Each alternates semiconductor and contact, with no vacuum and two interfaces, which are searched separately. Unless the face is polar, its barrier is the mean of the two. The electrostatic potential in the semiconductor's middle places the bulk's HSE06 band edges against r²SCAN's Fermi level, and the result is the mean over the cells. A cell's k-mesh is shifted to leave out the zone's centre and its other high-symmetry points, so that r²SCAN's narrow gap holds the Fermi level back less. VASP supplied the edges' small steps from the k-mesh to the true extrema, and the valence edge's rise by spin–orbit coupling.", "check_against_measurements": {"summary": "This method failed its comparison with measurements on such contacts. Against 8 published barriers of cleanly laid or reacted contacts on bare 6H-SiC, it was 0.39 eV off (root mean square), and 0.18 eV too high on average. Seven more, on oxygen-covered 3C-SiC, were 0.71 eV too low. Over all 15, the difference between two contacts was 0.51 eV off, which is worse than the 0.41 eV of predicting none, and had the right sign in only 12 of 23 pairs that differ by 0.2 eV or more. Most compounds, and interface energies, are unchecked. The calculated gaps are 0.11 to 0.14 eV under the measured ones in Hara's thesis (Kyoto University). So these values are this method's, and aren't known to be a real contact's.", "properties": {}}, "no_result": "1 of its 1 cells gave no result, as their electrons didn't reach self-consistency, their distances or energies were impossible, or their runs were lost.", "run_times": ["structure search with the learned potential PET-MAD (116 atoms): 664 s on 16 vCPUs (AMD EPYC)."]}